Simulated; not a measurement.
{"formula": "C8H20AgBiI5N", "space_group": "P-1", "property": "refractive index and optical absorption", "method": {"name": "r²SCAN with spin–orbit coupling, by independent particles, with the shift that would give HSE06's gap without the coupling, and without excitons, local fields or phonons", "program": "dft", "known_error": "In our tests it missed 15 measured gaps of compounds of Tl, Pb or Bi by 0.4 eV on average, mostly too low, and eight refractive indices were 4% too high."}, "notes": ["Each transition is smeared by 0.1 eV, which limits how well an onset is placed.", "Local fields would lower the index and the absorption most for light polarised perpendicular to its chains.", "The remaining notes are on the crystal's structure and ground state.", "r²SCAN+rVV10 puts Cu's and Ag's filled d levels too high, so such a compound's gap is typically 0.6 to 1.1 eV too narrow, and can close.", "With spin–orbit coupling a gap in r²SCAN+rVV10 is usually too narrow, so it needn't be nearer the real one than the gap without."], "caution": "The crystal's structure or ground state is in some doubt; see the notes after the results.", "structure": {"cell": {"a": 8.757, "b": 10.457, "c": 11.288, "alpha": 91.37, "beta": 100.07, "gamma": 97.7}, "sites": [["Ag", "2i", 0.1626, 0.0615, 0.0572], ["Bi", "2i", 0.37, 0.8732, 0.8192], ["C", "2i", 0.0282, 0.737, 0.309], ["C", "2i", 0.0998, 0.6275, 0.3718], ["C", "2i", 0.1422, 0.521, 0.1854], ["C", "2i", 0.1566, 0.3477, 0.3923], ["C", "2i", 0.2459, 0.4592, 0.1138], ["C", "2i", 0.2782, 0.4635, 0.3867], ["C", "2i", 0.3577, 0.6728, 0.3028], ["C", "2i", 0.4375, 0.7441, 0.4198], ["N", "2i", 0.2195, 0.5713, 0.3116], ["H", "2i", 0.0083, 0.5472, 0.3763], ["H", "2i", 0.047, 0.2274, 0.6339], ["H", "2i", 0.0457, 0.2935, 0.7778], ["H", "2i", 0.0388, 0.4541, 0.1951], ["H", "2i", 0.056, 0.3717, 0.4284], ["H", "2i", 0.1141, 0.2959, 0.3053], ["H", "2i", 0.1031, 0.6046, 0.1401], ["H", "2i", 0.1147, 0.8187, 0.2972], ["H", "2i", 0.1594, 0.6579, 0.4633], ["H", "2i", 0.1762, 0.4291, 0.0252], ["H", "2i", 0.2117, 0.28, 0.4522], ["H", "2i", 0.2864, 0.373, 0.1537], ["H", "2i", 0.3138, 0.7397, 0.2366], ["H", "2i", 0.3237, 0.5075, 0.4767], ["H", "2i", 0.3469, 0.5257, 0.0987], ["H", "2i", 0.3758, 0.4356, 0.3485], ["H", "2i", 0.3627, 0.8033, 0.4577], ["H", "2i", 0.4398, 0.6216, 0.2649], ["H", "2i", 0.4827, 0.6803, 0.4883], ["H", "2i", 0.4629, 0.1901, 0.5994], ["I", "2i", 0.0943, 0.7989, 0.9662], ["I", "2i", 0.1616, 0.9453, 0.6103], ["I", "2i", 0.3186, 0.5907, 0.7462], ["I", "2i", 0.3419, 0.0684, 0.2922], ["I", "2i", 0.3941, 0.1716, 0.9208]], "relaxed_in": "r²SCAN+rVV10", "starting_structure": "a measured one from the Crystallography Open Database"}, "values": {"refractive_index_at_long_wavelengths": 2.08, "electronic_permittivity": 4.33, "refractive_index_at_589_nm": 2.31, "refractive_index_at_589_nm_by_polarisation": {"at 19° from b": 2.25, "at 34° from c": 2.28, "at 41° from a": 2.39}, "birefringence_at_long_wavelengths": 0.055, "birefringence_at_589_nm": 0.14, "abbe_number": null, "onset_of_direct_absorption_at_1_per_μm_eV": 2.54, "onset_above_band_gap_eV": 0.01, "onset_of_direct_absorption_at_10_per_μm_eV": 2.59, "direct_absorption_at_589_nm_per_μm": 0, "efficiency_of_an_ideal_solar_cell_0.5_μm_thick_by_direct_absorption_percent": 11.7}, "ground_state": {"method": "r²SCAN+rVV10", "program": "dft", "energy_above_hull_meV_per_atom": 53, "magnetic_order": "none"}, "notes_on_the_results": {"notes": ["Every transition is moved up by 0.52 eV, which without the coupling would make the least direct gap 3.52 eV, as in HSE06. The coupling narrows r²SCAN's least direct gap by 0.98 eV, to 2.03 eV, which the shift makes 2.54 eV. It narrows r²SCAN's band gap by 0.96 eV, and the same change turns the 3.49 eV in HSE06 into 2.53 eV.", "Up to 10 eV, the mean ε₂, smoothed by 0.1 eV, has peaks of 2.9 at 2.9 eV, 3.1 at 4.3 eV, 3.6 at 5.0 eV and 3.7 at 7.8 eV.", "The mean index rises by 0.4785 from 656 to 486 nm, for an Abbe number of 2.7, which doesn't count, since the crystal absorbs at or near those wavelengths.", "Sunlight (AM1.5G) offers 5.8 mA/cm² above the band gap of 2.53 eV, of which a film 500 nm thick on a mirror, with no reflection at its front, absorbs 5.7. With only the radiative loss of a perfect absorber with that gap, a film's efficiency would be 11.7%.", "Without the coupling, by the same functional and shift, absorption would reach 1 per μm at 3.52 eV, which is 0.03 eV above its band gap of 3.49 eV; the index at 589 nm would be 2.15; the Abbe number would be 11.0; a film's efficiency would be 1.2%.", "HSE06's own gap with the coupling is 2.41 eV, where this spectrum takes 2.53.", "The remaining notes are on the crystal's structure and ground state.", "The ground state's band edges weren't searched for again with spin–orbit coupling, so its gap with that may be too wide."]}, "run_times": {"this_property": ["r²SCAN single point, 2 runs (72 atoms): 16 s (12 k-points) and 22 s (48 k-points) on 16 vCPUs (AMD EPYC).", "r²SCAN single point with band energies, 3 runs (72 atoms, 12 k-points): from 27 s (bands at 30 k-points) to 78 s (bands at 76 k-points) on 16 vCPUs (AMD EPYC), summing to 2.3 min.", "HSE06 single point with band energies (72 atoms, 6 k-points, bands at 8 k-points): 65 s on 32 vCPUs (AMD EPYC).", "r²SCAN+SOC single point with band energies (72 atoms, 12 k-points, with a search for the band edges over many further k-points): 70 s on 16 vCPUs (AMD EPYC).", "r²SCAN+SOC single point with independent-particle optics (72 atoms, 8 k-points, 64-point k-mesh for the optics, 780 bands): 11 min on 16 vCPUs (AMD EPYC).", "r²SCAN single point with independent-particle optics, 2 runs (72 atoms, 390 bands): 1.7 min (8 k-points, 64-point k-mesh for the optics) and 2.0 min (24 k-points, k·p interpolation between the k-points) on 16 vCPUs (AMD EPYC).", "Together these used 5.6 vCPU-hours."]}}